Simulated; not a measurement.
{"title": "On MgF₂(110), one Mg atom takes 2 acnac in exchange for the surface's halide", "sort": "ligand exchange", "process": "A model of a step in thermal atomic layer etching. Materials and reagents are varied systematically, so this pair needn't be a known or workable etch.", "surface": "MgF₂(110). The reacting atom is one of the top Mg atoms, chosen for its low coordination. It starts with 5 F as neighbours, of which no F is terminal.", "notation": "Each energy is that of its equation's right side less the left, so it's negative where energy is released. What isn't in square brackets is a gas. acnac is 4-iminopent-2-en-2-olate.", "series": [{"series": "On fluorides and fluorinated surfaces, a metal atom takes 2 acnac in exchange for the surface's halide", "what_changes": "the surface", "here": "MgF₂(110)"}, {"series": "On MgF₂(110), one Mg atom takes 2 of an anionic ligand in exchange for the surface's halide", "what_changes": "the ligand", "here": "acnac"}, {"series": "On MgF₂(110), one Mg atom takes one acnac after another", "what_changes": "their number", "here": 2}, {"series": "On fluorides and fluorinated surfaces, a metal atom takes as many acnac as its valence", "what_changes": "the surface", "here": "MgF₂(110)"}], "method": {"slab": "The slab was cut from the crystal, at r²SCAN+rVV10's lattice, as a stoichiometric and nonpolar one whose ending the learned potential PET-MAD chose. Both its sides were relaxed in r²SCAN+rVV10 before its lowest atoms were held. For this record DFT relaxed all but the 40 held atoms of the slab's 144 (Mg₄₈F₉₆), in a periodic cell of 13.02 by 13.78 Å at 62° (1.58 nm²) that is 30 Å high.", "dft": "Plane-wave PAW DFT in our DFT code, with a cutoff of 570 eV (around which the plane waves fade out), the Γ point alone, Gaussian smearing of 0.02 eV and a dipole correction. Each gas is one molecule in a box, at the same cutoff. Structures were converged on r²SCAN+rVV10's own forces, to 0.03 eV/Å unless a doubt says otherwise, by our optimiser, in which a learned potential only chooses the next point. Each energy is then a single point with a search for lower electronic states, magnetic ones included. The values in HSE06-D3(BJ), rev-vdW-DF2, RPBE and ωB97M-V are such single points on r²SCAN+rVV10's structures, and not those methods' own minima or saddles. RPBE has no dispersion term, so can put a state that dispersion binds, as it does a large adsorbed molecule, far too high.", "search": "Each changed surface was searched with the potential PET-MAD-S 1.6, learned from r²SCAN without spin, with D3(BJ) added, in 144 to 528 relaxations from random starts, short hot dynamics, ligands placed anew and hops of anions. Only forms in which every ligand is whole and bonded to the reacting atom, and no other metal atom has moved by over 1.6 Å, were counted. Those counts include a deeper search, from new starts and with more moves of anions, for the surface with 2 acnac on its Mg atom and 2 F fewer and the surface without its Mg atom and 2 F. The vacancy was also searched without the limit on moves. Molecules' shapes and spins were searched with the learned potential OrbMol-v2. DFT relaxed the lowest one or few of each, and its own lowest is given. A lower form may exist.", "crystal": "The bulk crystal is MgF₂ in the space group P4_2/mnm, relaxed in r²SCAN+rVV10, with a 5×5×7 mesh of k-points."}, "known_errors": ["This sort missed our check against the temperatures at which chlorosilanes and TiCl₄ begin to etch fluoride powders, which tests only an order. Over 17 cases, the energy of an atom's whole removal from one flat face in r²SCAN+rVV10 put 28 of 38 like pairs (74%) in the measured order, where the mark was 75% and chance gives 50%. Those cases rest on seven slabs, and no other ligand or sort of surface was tested.", "A search with twice the effort and another seed led DFT to a form of one of the changed surfaces over 0.1 eV lower in 11 of 46 repeated cases (by up to 1.33 eV). Those repeats were made without any deeper search. On halides, slabs with 1.5 to 2.1 times the atoms changed 12 cases' energies by 0.076 eV on average (2.1% of their mean size), and by at most 0.22. VASP, on the same structures and where it found the same total moments, changed 26 cases' energies by 0.035 eV on average (1.3% of their mean size), and by at most 0.18. A finer k-mesh changed 24 cases' energies by 0.007 eV on average (0.2% of their mean size), and by at most 0.08.", "With two or more ligands on the atom, one search alone can miss a far lower form. ", "Molecules and crystals passed our check of the changes between like cases, against measured or tabulated enthalpies, which include the vibrations that these energies lack. r²SCAN+rVV10's mean errors, with their shares of the enthalpies' mean size, were 0.17 eV (5%) for 19 sublimations of halides, 0.10 eV (9%) for 13 gaseous dimers and adducts, 0.31 eV (33%) for 9 gas reactions that each exchange two to four F for Cl (half of it from InF₃ alone) and 0.33 eV (35%) for 4 reactions that form gaseous acetylacetonates. In the first two groups its values mostly lie above the enthalpies. On r²SCAN+rVV10's structures the four shares were 4, 8, 50 and 52% in HSE06-D3(BJ); 11, 10, 39 and 46% in rev-vdW-DF2; 43, 42, 41 and 53% in RPBE; 4, 5, 35 and 24% in ωB97M-V.", "Energies are electronic ones, extrapolated to no smearing, with no zero-point, thermal or entropy terms and no spin–orbit coupling. They hold for this slab and coverage, and the slab's size wasn't varied for this case.", "These are differences between minima. No barrier was calculated, nor any decomposition of the ligands, and each gas is the one written molecule, though some would condense or form larger ones."], "values": [{"quantity": "energy to take up the last ligand from its acid", "definition": "[the surface with 1 acnac on its Mg atom and 1 F fewer] + Hacnac → [the surface with 2 acnac on its Mg atom and 2 F fewer] + HF", "eV": {"r²SCAN+rVV10": 1.13, "HSE06-D3(BJ)": 1.1, "rev-vdW-DF2": 1.27, "RPBE": 2.62, "ωB97M-V": 1.05}, "agreement": "The 4 methods with dispersion agree on the sign, and span 0.22 eV, or 19% of r²SCAN+rVV10's value. RPBE, without dispersion, has the same sign as r²SCAN+rVV10."}, {"quantity": "energy for the atom to leave with its ligands", "definition": "[the surface with 2 acnac on its Mg atom and 2 F fewer] → [the surface without its Mg atom and 2 F] + Mg(acnac)₂", "eV": {"r²SCAN+rVV10": 4.24, "HSE06-D3(BJ)": 4.09, "rev-vdW-DF2": 3.43, "RPBE": 0.51, "ωB97M-V": 4.17}, "agreement": "The 4 methods with dispersion agree on the sign, and span 0.81 eV, or 19% of r²SCAN+rVV10's value. RPBE, without dispersion, has the same sign as r²SCAN+rVV10."}, {"quantity": "energy for the atom to leave as its plain halide", "definition": "[the starting surface] → [the surface without its Mg atom and 2 F] + MgF₂", "eV": {"r²SCAN+rVV10": 6.21, "HSE06-D3(BJ)": 5.95, "rev-vdW-DF2": 5.42, "RPBE": 4.37, "ωB97M-V": 5.95}, "agreement": "The 4 methods with dispersion agree on the sign, and span 0.79 eV, or 13% of r²SCAN+rVV10's value. RPBE, without dispersion, has the same sign as r²SCAN+rVV10."}, {"quantity": "energy of the whole removal from this site", "definition": "[the starting surface] + 2 Hacnac → [the surface without its Mg atom and 2 F] + Mg(acnac)₂ + 2 HF", "eV": {"r²SCAN+rVV10": 5.24, "HSE06-D3(BJ)": 4.94, "rev-vdW-DF2": 4.68, "RPBE": 3.79, "ωB97M-V": 4.99}, "agreement": "The 4 methods with dispersion agree on the sign, and span 0.56 eV, or 11% of r²SCAN+rVV10's value. RPBE, without dispersion, has the same sign as r²SCAN+rVV10."}, {"quantity": "energy of the vacancy's healing", "definition": "[the surface without its Mg atom and 2 F] → [the surface without its Mg atom and 2 F, with its other metal atoms free to change sites]", "eV": {"HSE06-D3(BJ)": -0.99, "rev-vdW-DF2": -1.0, "RPBE": -0.99, "ωB97M-V": -1.03}}, {"quantity": "energy of the whole removal from the bulk crystal", "definition": "[one Mg atom's share of the bulk crystal] + 2 Hacnac → Mg(acnac)₂ + 2 HF", "eV": {"r²SCAN+rVV10": 3.41, "HSE06-D3(BJ)": 3.22, "rev-vdW-DF2": 3.07, "RPBE": 2.45, "ωB97M-V": 3.22}, "agreement": "The 4 methods with dispersion agree on the sign, and span 0.34 eV, or 10% of r²SCAN+rVV10's value. RPBE, without dispersion, has the same sign as r²SCAN+rVV10."}], "notes": ["In the search for the surface with 2 acnac on its Mg atom and 2 F fewer, the learned potential met a form 1.16 eV below its own lowest, in which a ligand was no longer bonded to the reacting atom, and which DFT didn't calculate. That form was passed over, so the state may be metastable.", "With 2 acnac, 1 of the surface's own F has gone to a new site, and that state's energy includes this, on which the methods can differ much.", "The energies of leaving and removal are to the vacancy at the atom's own site. Adding the energy of healing gives them once its neighbours have moved."], "states": {"about": "All of these are r²SCAN+rVV10's, unless a key names another method. An atom's number is its place in the cell, and a bonded neighbour is any atom within about 1.3 times the sum of the covalent radii. A slab's gap and edges are those of the whole thin slab at its k-points, surface states and underside included, so they aren't the material's own. Where a molecule has no bound empty level, its LUMO is a state of its box. The dipole is the whole cell's, and is positive where its positive end is on top. Numbers differ from state to state. Positions are those of the reacting atom, its ligands and their bonded neighbours, or of the atoms around a vacancy, with the vacuum along +z.", "each": [{"state": "the starting surface", "formula": "Mg₄₈F₉₆", "bonded_neighbours_Å": {"Mg47": "F111 1.91, F96 1.96, F128 1.96, F121 1.96, F118 1.96"}, "bonds_that_tie_it_to_the_surface_Å": {"Mg47": [1.91, 1.96, 1.96, 1.96, 1.96]}, "bader_charges_e": {"Mg47": 1.8}, "gap_eV": {"r²SCAN+rVV10": 6.8, "HSE06-D3(BJ)": 8.13}, "band_edges_from_the_vacuum_eV": {"r²SCAN+rVV10": {"highest_filled": -9.19, "lowest_empty": -2.39}, "HSE06-D3(BJ)": {"highest_filled": -10.33, "lowest_empty": -2.2}}, "dipole_e_Å": 0.01, "positions_Å": "Mg47 3.25 3.04 13.72; F96 2.03 4.55 13.90; F111 3.25 3.04 11.81; F118 4.48 1.52 13.90; F121 4.49 4.55 13.90; F128 2.03 1.52 13.91"}, {"state": "the surface with 1 acnac on its Mg atom and 1 F fewer", "formula": "Mg₄₈C₅H₈NOF₉₅", "bonded_neighbours_Å": {"Mg47": "F118 2.00, F121 2.00, F111 2.02, F128 2.04, F96 2.04, N150 2.07"}, "bonds_that_tie_it_to_the_surface_Å": {"Mg47": [2.0, 2.0, 2.02, 2.04, 2.04]}, "ligands'_bonds_to_metal_atoms_Å": ["acnac: O144–Mg34 2.03, O144–Mg36 2.03, N150–Mg47 2.07"], "rise_from_its_starting_place_Å": 0.16, "bader_charges_e": {"Mg47": 1.79, "O144": -1.4, "N150": -1.37, "sum over the ligands": -0.84}, "gap_eV": {"r²SCAN+rVV10": 3.84, "HSE06-D3(BJ)": 4.66}, "dipole_e_Å": 0.66}, {"state": "the surface with 2 acnac on its Mg atom and 2 F fewer", "formula": "Mg₄₈C₁₀H₁₆N₂O₂F₉₄", "other_starts_relaxed_by_dft_lie_higher_by_eV": [0.33, 0.41, 0.41], "bonded_neighbours_Å": {"Mg47": "F121 1.97, F118 1.99, F96 2.04, F111 2.05, N149 2.13, O158 2.25"}, "bonds_that_tie_it_to_the_surface_Å": {"Mg47": [1.97, 1.99, 2.04, 2.05]}, "ligands'_bonds_to_metal_atoms_Å": ["acnac: O143–Mg34 2.04, O143–Mg36 2.07, N149–Mg47 2.13", "acnac: O158–Mg20 2.20, O158–Mg46 2.10, O158–Mg47 2.25, N164–Mg20 2.16, N164–Mg22 2.26"], "rise_from_its_starting_place_Å": 0.2, "bader_charges_e": {"Mg47": 1.78, "O143": -1.39, "N149": -1.36, "O158": -1.39, "N164": -1.46, "sum over the ligands": -1.71}, "gap_eV": {"r²SCAN+rVV10": 2.96, "HSE06-D3(BJ)": 3.77}, "band_edges_from_the_vacuum_eV": {"r²SCAN+rVV10": {"highest_filled": -5.46, "lowest_empty": -2.5}, "HSE06-D3(BJ)": {"highest_filled": -5.9, "lowest_empty": -2.13}}, "dipole_e_Å": 1.11, "positions_Å": "Mg20 0.00 1.47 13.90; Mg22 0.07 4.58 13.76; Mg34 6.55 1.48 13.82; Mg36 6.55 4.59 13.81; Mg46 3.31 -0.01 13.72; Mg47 3.47 3.14 13.92; F96 2.05 4.58 13.73; F111 3.20 2.99 11.90; F118 4.54 1.49 13.66; F121 4.62 4.66 13.43; O143 6.23 3.02 15.11; C144 6.32 3.01 16.42; C145 7.51 2.31 17.00; C146 5.40 3.59 17.27; C147 4.13 4.15 16.98; C148 3.47 4.84 18.15; N149 3.49 4.06 15.84; H150 7.48 1.27 16.67; H151 7.51 2.34 18.08; H152 8.43 2.75 16.61; H153 5.68 3.61 18.31; H154 4.10 5.65 18.51; H155 2.50 5.25 17.88; H156 3.34 4.14 18.98; H157 2.55 4.45 15.97; O158 2.10 1.48 14.56; C159 2.21 1.35 15.89; C160 3.28 0.42 16.37; C161 1.41 1.97 16.81; C162 0.23 2.74 16.57; C163 -0.53 3.20 17.77; N164 -0.22 3.03 15.37; H165 3.41 0.46 17.44; H166 3.00 -0.61 16.12; H167 4.26 0.64 15.92; H168 1.65 1.78 17.84; H169 -0.35 2.57 18.64; H170 -0.18 4.21 18.02; H171 -1.59 3.27 17.55; H172 -1.19 3.38 15.51"}, {"state": "Hacnac", "formula": "C₅H₉NO", "bonded_neighbours_Å": {"H1": "N8 1.02"}, "bader_charges_e": {"H1": 0.51, "O2": -1.21, "N8": -1.28}}, {"state": "HF", "formula": "HF", "bonded_neighbours_Å": {"H1": "F2 0.92"}, "bader_charges_e": {"H1": 0.72, "F2": -0.72}}, {"state": "the surface without its Mg atom and 2 F", "formula": "Mg₄₇F₉₄", "other_starts_relaxed_by_dft_lie_higher_by_eV": [0.09, 0.3], "bonded_neighbours_Å": {"F109": "Mg31 1.88, Mg29 1.89", "F94": "Mg47 1.87, Mg22 1.88", "F116": "Mg46 1.85, Mg34 1.88", "F125": "Mg20 1.86, Mg46 1.88", "Mg47": "F94 1.87, F131 1.89, F112 1.94, F97 2.03, F121 2.07", "Mg36": "F130 1.87, F131 1.88, F117 1.92, F119 2.04, F118 2.06", "Mg22": "F94 1.88, F127 1.89, F96 1.94, F126 1.98, F95 2.09", "Mg20": "F125 1.86, F133 1.90, F124 1.94, F126 1.99, F93 2.02"}, "gap_eV": {"r²SCAN+rVV10": 6.23, "HSE06-D3(BJ)": 7.53}, "dipole_e_Å": 0.28, "positions_Å": "Mg20 -0.02 1.34 13.72; Mg22 0.05 4.73 13.71; Mg36 6.48 4.38 13.76; Mg47 3.29 5.99 13.79; F94 1.91 4.73 13.98; F109 3.29 3.06 11.81; F116 4.62 1.34 13.96; F125 1.82 1.34 13.99"}, {"state": "Mg(acnac)₂", "formula": "MgC₁₀H₁₆N₂O₂", "bonded_neighbours_Å": {"Mg1": "O2 1.93, O17 1.93, N8 2.04, N23 2.04"}, "bader_charges_e": {"Mg1": 1.75, "O2": -1.34, "N8": -1.36, "O17": -1.33, "N23": -1.36}, "homo_lumo_gap_eV": {"r²SCAN+rVV10": 3.62, "HSE06-D3(BJ)": 4.39}, "positions_Å": "Mg1 8.78 10.48 11.16; O2 9.87 10.31 12.75; C3 9.91 11.09 13.76; C4 10.89 10.70 14.84; C5 9.13 12.23 13.93; C6 8.17 12.73 13.02; C7 7.46 13.99 13.44; N8 7.88 12.17 11.87; H9 10.67 9.69 15.18; H10 10.89 11.38 15.68; H11 11.90 10.67 14.40; H12 9.27 12.80 14.84; H13 8.18 14.79 13.64; H14 6.77 14.34 12.68; H15 6.91 13.82 14.37; H16 7.17 12.70 11.38; O17 9.58 10.56 9.41; C18 9.36 9.80 8.40; C19 10.16 10.11 7.17; C20 8.46 8.74 8.39; C21 7.65 8.31 9.46; C22 6.78 7.10 9.20; N23 7.62 8.88 10.64; H24 11.22 10.05 7.41; H25 9.94 9.44 6.34; H26 9.96 11.14 6.87; H27 8.38 8.17 7.46; H28 7.41 6.22 9.08; H29 6.08 6.93 10.01; H30 6.22 7.22 8.27; H31 6.97 8.41 11.26"}, {"state": "MgF₂", "formula": "MgF₂", "bonded_neighbours_Å": {"Mg1": "F3 1.74, F2 1.74"}, "bader_charges_e": {"Mg1": 1.78, "F3": -0.89}}, {"state": "the surface without its Mg atom and 2 F, with its other metal atoms free to change sites", "formula": "Mg₄₇F₉₄", "bonded_neighbours_Å": {"Mg22": "F95 1.91, F110 1.92, F120 1.97, F117 1.98, F127 1.99", "F110": "Mg22 1.92, Mg29 1.98, Mg31 1.99", "F117": "Mg46 1.95, Mg22 1.98, Mg34 2.05", "F95": "Mg22 1.91, Mg47 1.91", "F127": "Mg46 1.99, Mg22 1.99, Mg20 2.01", "F120": "Mg22 1.97, Mg47 1.97, Mg36 1.98", "Mg20": "F94 1.87, F133 1.90, F126 1.96, F93 2.01, F127 2.01", "Mg24": "F97 1.87, F128 1.90, F100 1.96, F99 2.01, F98 2.01"}, "gap_eV": {"r²SCAN+rVV10": 6.66, "HSE06-D3(BJ)": 7.96}, "dipole_e_Å": 0.46}]}, "run_times": ["r²SCAN+rVV10 relaxation in our DFT code, with the learned potential PET-MAD choosing the steps, 10 runs (141 to 172 atoms): 34 to 221 s each on 16 vCPUs (AMD EPYC, Intel Xeon).", "r²SCAN+rVV10 single point in our DFT code, with a search for lower electronic states, 10 runs (141 to 172 atoms): 56 to 564 s each on 16 vCPUs (AMD EPYC, Intel Xeon, Intel Xeon Platinum 8259CL).", "search for low forms with the learned potential PET-MAD and D3(BJ), 7 runs (141 to 172 atoms): 1,473 to 5,402 s each on 16 vCPUs (AMD EPYC, Intel Xeon).", "search for low forms with the learned potential PET-MAD and D3(BJ) (144 atoms): 3,133 s on 32 vCPUs (AMD EPYC).", "rev-vdW-DF2 single point in our DFT code, with a search for lower electronic states, 5 runs (141 to 172 atoms): 37 to 184 s each on 16 vCPUs (AMD EPYC, Intel Xeon, Intel Xeon 6975P-C).", "RPBE single point in our DFT code, with a search for lower electronic states, 5 runs (141 to 172 atoms): 31 to 169 s each on 16 vCPUs (AMD EPYC, Intel Xeon, Intel Xeon 6975P-C).", "HSE06-D3(BJ) single point in our DFT code, with a search for lower electronic states, 2 runs (144 to 172 atoms): 17 to 19 s each on one H100.", "ωB97M-V single point in our DFT code, with a search for lower electronic states, 3 runs (141 to 144 atoms): 32 to 34 s each on one H200.", "HSE06-D3(BJ) single point in our DFT code, with a search for lower electronic states (158 atoms): 624 s on 16 vCPUs (Intel Xeon).", "ωB97M-V single point in our DFT code, with a search for lower electronic states (158 atoms): 1,681 s on 16 vCPUs (AMD EPYC).", "ωB97M-V single point in our DFT code, with a search for lower electronic states (172 atoms): 47 s on one H100.", "search for a molecule's low forms with the learned potential OrbMol-v2, 4 runs (2 to 31 atoms): 16 to 220 s each on 8 vCPUs (AMD EPYC, Intel Xeon).", "r²SCAN+rVV10 relaxation of a molecule in our DFT code, with the learned potential OrbMol-v2 choosing the steps, 4 runs (2 to 31 atoms): 12 to 77 s each on 16 vCPUs (AMD EPYC, Intel Xeon).", "r²SCAN+rVV10 single point of a molecule in our DFT code, with a search for lower electronic states, 3 runs (2 to 16 atoms): 31 to 53 s each on 8 vCPUs (AMD EPYC).", "rev-vdW-DF2 single point of a molecule in our DFT code, with a search for lower electronic states, 3 runs (2 to 16 atoms): 17 to 33 s each on 8 vCPUs (AMD EPYC).", "RPBE single point of a molecule in our DFT code, with a search for lower electronic states, 3 runs (2 to 16 atoms): 9 to 18 s each on 8 vCPUs (AMD EPYC).", "HSE06-D3(BJ) single point of a molecule in our DFT code, with a search for lower electronic states (16 atoms): 19 s on one H200.", "ωB97M-V single point of a molecule in our DFT code, with a search for lower electronic states (16 atoms): 20 s on one H200.", "HSE06-D3(BJ) single point of a molecule in our DFT code, with a search for lower electronic states, 2 runs (2 to 3 atoms): 19 to 21 s each on 8 vCPUs (AMD EPYC).", "ωB97M-V single point of a molecule in our DFT code, with a search for lower electronic states, 2 runs (2 to 3 atoms): 62 to 66 s each on 8 vCPUs (AMD EPYC).", "HSE06-D3(BJ) single point in our DFT code, with a search for lower electronic states, 2 runs (141 atoms): 14 to 17 s each on one H200.", "r²SCAN+rVV10 single point of a molecule in our DFT code, with a search for lower electronic states (31 atoms): 84 s on 16 vCPUs (AMD EPYC).", "rev-vdW-DF2 single point of a molecule in our DFT code, with a search for lower electronic states (31 atoms): 44 s on 16 vCPUs (AMD EPYC).", "RPBE single point of a molecule in our DFT code, with a search for lower electronic states (31 atoms): 24 s on 16 vCPUs (AMD EPYC).", "HSE06-D3(BJ) single point of a molecule in our DFT code, with a search for lower electronic states (31 atoms): 96 s on 16 vCPUs (AMD EPYC).", "a run of our DFT code that needed more memory (31 atoms): 251 s on 16 vCPUs (Intel Xeon).", "ωB97M-V single point of a molecule in our DFT code, with a search for lower electronic states (31 atoms): 93 s on 32 vCPUs (AMD EPYC).", "r²SCAN+rVV10 single point of the bulk crystal in our DFT code, with a search for lower electronic states (6 atoms): 4 s on 16 vCPUs (AMD EPYC).", "rev-vdW-DF2 single point of the bulk crystal in our DFT code, with a search for lower electronic states (6 atoms): 4 s on 16 vCPUs (AMD EPYC).", "RPBE single point of the bulk crystal in our DFT code, with a search for lower electronic states (6 atoms): 3 s on 16 vCPUs (AMD EPYC).", "HSE06-D3(BJ) single point of the bulk crystal in our DFT code, with a search for lower electronic states (6 atoms): 53 s on 16 vCPUs (AMD EPYC).", "ωB97M-V single point of the bulk crystal in our DFT code, with a search for lower electronic states (6 atoms): 18 s on one H200."]}